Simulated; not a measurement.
{"formula": "W2RuB2", "space_group": "Immm", "property": "Mössbauer parameters", "of": {"nucleus": "99Ru"}, "method": {"name": "r²SCAN", "program": "dft", "known_error": "In our tests its isomer shifts missed 11 measured ones by 0.06 mm/s on average, of a range of 1.9."}, "notes": ["The parameters are for atoms at rest. Velocities are for the γ ray of 89.4 keV. The coupling is eQVzz, for the excited level's tabulated quadrupole moment Q of +231 mb (Stone, IAEA, INDC(NDS)-0833, 2021).", "The hyperfine field rests on the calculated magnetic order, leaves out its orbital and dipolar parts, which can be as large, and isn't given as a value. In our tests on two oxides, with parallel spins, it was 0.9 and 2.9 times the measured one.", "The isomer shift is against Ru metal, from the density at the nucleus by a straight line that is fitted to the measured shifts of 11 sites. Four of those are complex ions, which we calculated in salts of our own choice. We haven't compared this nucleus's calculated couplings with measured ones.", "Spin–orbit coupling is left out, which can move the gradients at and beside W. In our tests it moved some heavy elements' by next to nothing, and Bi's in Bi₂Se₃ by over half.", "The gradients are those of the magnetic state, whose order, uneven filling of the orbitals or slight distortion can give a site a gradient or an asymmetry that the structure's symmetry forbids."], "caution": "The crystal's structure or ground state is in some doubt; see the notes after the results.", "values": {"sites": {"Ru": {"isomer_shift_mm_per_s": -0.1, "quadrupole_coupling_mm_per_s": 0.45, "Vzz_1e21_V_per_m2": 5.76, "asymmetry": 0.22, "Vzz_axis": "along a", "contact_hyperfine_field_T": null}}}, "structure": {"cell": {"a": 3.118, "b": 4.808, "c": 7.432}, "sites": [["W", "4i", 0, 0, 0.304], ["Ru", "2b", 0, 0.5, 0.5], ["B", "4g", 0, 0.3154, 0]], "relaxed_in": "r²SCAN", "starting_structure": "a calculated one from the Alexandria database"}, "ground_state": {"method": "r²SCAN", "program": "dft", "energy_above_hull_meV_per_atom": 18, "magnetic_order": "antiferromagnetic"}, "notes_on_the_results": {"notes": ["At Ru the calculation gives a contact hyperfine field of size 4.4 T.", "By Löwdin's projections, Ru's d orbitals hold 7.21 electrons, and dxy + dx²−y² − (dxz + dyz)/2 − dz² is +0.03, with z along the axis of Vzz. These counts move charge from anions to cations, so they compare only between sites with like neighbours, and to about 0.03 electron. A positive imbalance makes Vzz more positive, but uneven p orbitals, which aren't counted, often outweigh it.", "The remaining notes are on the crystal's structure and ground state.", "The crystal lies 18 meV per atom above another structure of this formula, one built by analogy with a form of Mo₂RuB₂, in space group Pnnm.", "DFT often gives a metal weak moments that the real one lacks, so this one's may not be real."]}, "run_times": {"this_property": ["r²SCAN single point with electric field gradients, 2 runs (10 atoms, spin-polarised): 45 s (1,920 k-points) and 85 s (3,920 k-points) on 16 vCPUs (AMD EPYC).", "r²SCAN single point (10 atoms, 1,024 k-points, spin-polarised): 38 s on 16 vCPUs (AMD EPYC).", "Together these used 45 vCPU-minutes."]}}